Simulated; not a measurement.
{"formula": "IrSi", "space_group": "Pnma", "property": "electric field gradients and quadrupole couplings", "method": {"name": "r²SCAN", "program": "dft", "known_error": "These runs use's own PAW data, which differ from the ground state's."}, "notes": ["The gradients are for atoms at rest. Vzz is the tensor's principal value of largest size. A coupling is the size of eQVzz/h, for the isotope's tabulated quadrupole moment Q (Stone, IAEA, INDC(NDS)-0833, 2021).", "Spin–orbit coupling is left out, which can move the gradients at and beside Ir. In our tests it moved some heavy elements' by next to nothing, and Bi's in Bi₂Se₃ by over half."], "caution": "Some of these results are doubtful; see the notes after them.", "structure": {"cell": {"a": 5.542, "b": 3.251, "c": 6.272}, "sites": [["Ir", "4c", 0.0013, 0.25, 0.2053], ["Si", "4c", 0.1813, 0.25, 0.5631]], "relaxed_in": "r²SCAN", "starting_structure": "a measured one from the Crystallography Open Database"}, "values": {"sites": {"Ir": {"Vzz_1e21_V_per_m2": 26.2, "asymmetry": 0.15, "Vzz_axis": "along b", "isotope": "191Ir", "quadrupole_coupling_size_MHz": 517, "highest_NQR_line_MHz": 260}, "Si": {"Vzz_1e21_V_per_m2": -3.53, "asymmetry": 0.18}}}, "ground_state": {"method": "r²SCAN", "program": "dft", "energy_above_hull_meV_per_atom": 0, "magnetic_order": "none"}, "notes_on_the_results": {"notes": ["By Löwdin's projections in the DFT code, Ir's d orbitals hold 8.12 electrons, and dxy + dx²−y² − (dxz + dyz)/2 − dz² is −0.06, with z along the axis of Vzz. These counts move charge from anions to cations, so they compare only between sites with like neighbours, and to about 0.03 electron. A positive imbalance makes Vzz more positive, but uneven p orbitals, which aren't counted, often outweigh it.", "The gradient at Ir is less sure than the known error says.", "At Si, a coarser mesh of k-points may change the gradient by up to a quarter, or by 0.04 × 10²¹ V/m² where it is small.", "The remaining notes are on the crystal's structure and ground state.", "Learned potentials relaxed some other structures of this formula and put them higher, and DFT didn't calculate them, so one may still be lower."]}, "run_times": {"this_property": ["r²SCAN single point with electric field gradients (8 atoms, 3,520 k-points): 1.8 min on 4 vCPUs (Intel Xeon).", "r²SCAN single point with electric field gradients on a coarser k-mesh as a check (8 atoms, 1,568 k-points): 28 s on 4 vCPUs (Intel Xeon).", "r²SCAN single point (8 atoms, 792 k-points): 14 s on 4 vCPUs (AMD EPYC).", "Together these used 10 vCPU-minutes."]}}